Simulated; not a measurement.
{"formula": "DyCrO3", "space_group": "Pnma", "property": "relaxed structure and formation energy", "method": {"name": "r²SCAN+U (U = 1 eV on Cr)", "program": "our DFT code", "known_error": "On oxides and halides with a U in our tests, it missed measured formation enthalpies by 0.03 eV per atom and volumes by 1% on average. Its competing phases and elements may have used any of our builds. Put on one zero, their energies agreed within 0.13 meV per atom in nine of ten, but about one magnetic run in fifty ended in another state."}, "notes": ["A learned potential took the relaxation's first steps, and DFT finished it. No distortion of lower symmetry was looked for, except any that an order of spins or orbitals brings, so the crystal may be unstable against one.", "The hull is built from a list of measured and predicted phases of these elements, in the same method. Most of those were relaxed by a learned potential and then loosely by DFT, which in a few left the potential's cell as it was.", "The energies of the metals with a U, and of O₂, F₂ and Cl₂, each have a shift that is fitted to measured formation enthalpies.", "A label such as O1 counts that element's sites, in the structure's order.", "The formation energy is relative to hcp Dy (taken without spin, though weak 5d moments would lower that metal by about 20 meV per atom in r²SCAN with 4f frozen), Cr's fitted energy and O₂'s fitted energy.", "Dy is calculated as trivalent, with its 4f electrons held in the core, so their moment and levels are left out. Its PAW file is pslibrary's, regenerated with an added f projector that was set by agreement with VASP.", "Holding 4f in the core leaves false steps in formation energy from one lanthanide to the next. In our tests against measurement, and relative to La₂O₃, the sesquioxides in plain r²SCAN are bound too weakly by 0.4 eV for each Pr, 0.25 for Nd and 0.1 for Sm, and too strongly by up to 0.1 for Tb to Er and 0.2 for Tm. Gd's and Lu's, with 4f in the valence, are 0.15 and 0.2 too weak on that scale. The steps are smaller in alloys. The energy above the hull mostly cancels these steps. A frozen 4f shell overstates the lanthanides' contraction. In our r²SCAN tests against measured cells, insulators' volumes were typically 2% too large with Pr or Nd and 1 to 2% too small with Dy to Tm, against 0.5% too large with Y, La or Lu.", "In our tests on oxides, the gap in r²SCAN with a U missed measured ones by 0.5 eV on average, and was about as often too wide as too narrow.", "r²SCAN+U can choose the wrong magnetic order, or give one to a crystal that really has none."], "caution": "Some of these results are doubtful; see the notes after them.", "structure": {"cell": {"a": 5.53, "b": 7.538, "c": 5.234}, "sites": [["Dy", "4c", 0.068, 0.25, 0.4815], ["Cr", "4a", 0, 0, 0], ["O", "4c", 0.4645, 0.25, 0.6069], ["O", "8d", 0.1983, 0.5546, 0.6935]], "relaxed_in": "r²SCAN+U (U = 1 eV on Cr)", "before_relaxation": {"source": "a measured one from the Crystallography Open Database", "space_group": "Pnma", "cell": {"a": 5.52, "b": 7.552, "c": 5.263}, "sites": [["Dy", "4c", 0.065, 0.25, 0.488], ["Cr", "4a", 0, 0, 0], ["O", "4c", 0.468, 0.25, 0.599], ["O", "8d", 0.2, 0.55, 0.696]]}}, "values": {"formation_energy_eV_per_atom": -3.258, "energy_above_hull_meV_per_atom": 0, "band_gap_eV": 2.99, "gap_is_direct": false, "least_direct_gap_eV": 3.05, "density_g_per_cm3": 7.99, "volume_Å3_per_atom": 10.91, "magnetic_order_without_4f_moments": "antiferromagnetic", "kind_of_order_is_decided_in_this_method": true, "net_moment_without_4f_moments_μB_per_formula_unit": 0.0, "dimensions_of_bonding": 3, "is_polar": false, "nearest_neighbours_Å": {"Cr–O": 1.98, "Dy–O": 2.23}, "neighbours": {"Dy": "8 O at 2.23 to 2.65 Å [1 more O at 3.13 Å]", "Cr": "6 O (2 at 1.98 and 4 at 1.99 Å) [CrO₆ octahedron]", "O1": "2 Cr at 1.98 Å (145° apart) and 2 Dy at 2.23 and 2.29 Å", "O2": "2 Cr at 1.99 Å (146° apart) and 3 Dy (1 at 2.28, 1 at 2.47 and 1 at 2.65 Å)"}, "shortest_distances_of_other_pairs_Å": {"Dy–Cr": 3.04, "Dy–Dy": 3.68, "Cr–Cr": 3.77}, "lowest_mixture_of_other_formulas": [{"formula": "Dy3CrO6", "space_group": "R-3", "share_of_atoms": 0.667, "formation_energy_eV_per_atom": -3.599, "structure_is_from": "Alexandria"}, {"formula": "Cr2O3", "space_group": "R-3c", "share_of_atoms": 0.333, "formation_energy_eV_per_atom": -2.375, "structure_is_from": "the Materials Project"}], "energy_above_that_mixture_meV_per_atom": -67}, "measured": ["Measured at an unlisted temperature: a = 5.520 Å, b = 7.552 Å and c = 5.263 Å (Bertaut and Mareschal, Journal de physique, 1968; COD 1008154). The relaxed volume is 0.6% smaller. In the measured cell, the relaxed fractional coordinates put every atom within 0.05 Å of its measured place.", "The measured optical gap is 3.28 eV, from a Tauc plot for a direct gap, at an unstated temperature, by diffuse reflectance, on a powder, taken here to be of the form with space group Pnma (Shi et al., Physical Review B, 2022). The calculation holds the 4f electrons of Dy in the core, and so leaves out their levels, which may set a measured gap.", "The measured magnetic order of its Cr atoms is antiferromagnetic, in a G-type pattern, at low temperature (quoted by McDannald et al., Physical Review B, 2016).", "The measured Néel temperature of its Cr atoms is 145 K, from the magnetisation, on a powder (McDannald et al., Physical Review B, 2016).", "The measured direction of the moments of its Cr atoms is along the 7.55 Å axis (quoted by McDannald et al., Physical Review B, 2016).", "A real order can be non-collinear, or repeat over a longer distance than any of the few arrangements that are calculated.", "Measured: density 7850 kg/m³, or 7.85 g/cm³.", "Measured: density 7850 kg/m³.", "Measured: volume 11.01 Å³/atom (diffraction)."], "notes_on_the_results": {"notes": ["Through its 8 O, Dy shares faces with 2 Cr, edges with 4 Dy and 4 Cr, and corners with 6 Dy and 2 Cr. Through its 6 O, Cr shares faces with 2 Dy, edges with 4 Dy, and corners with 2 Dy and 6 Cr (Cr–O–Cr 145 to 146°).", "Learned potentials relaxed some other structures of this formula and put them higher, and DFT didn't calculate them, so one may still be lower. The nearest is in space group R-3c, and is estimated to lie about 50 meV per atom higher.", "The relaxed crystal is itself among the listed phases, one from the Materials Project, and the Materials Project or the COD lists a sample in its space group.", "Occupations of the d shells' natural orbitals, out of 1 for each spin, with U = 1 eV on Cr: Cr, majority 0.98 × 3, 0.30 × 2 and minority 0.24 × 2, 0.11, 0.10, 0.09.", "The band gap is indirect, from the zone-boundary point k = (0.5, 0, 0.5) to Γ. The least direct gap lies at the zone-boundary point k = (0.5, 0, 0.5). Here k is in the reciprocal axes of the conventional cell."]}, "run_times": {"relaxation_and_ground_state": ["Our DFT code, r²SCAN+U single point, 24 runs: from 8 s (20 atoms, 36 k-points, spin-polarised, light settings) to 2.9 min (40 atoms, 18 k-points, spin-polarised, light settings) on 4 vCPUs, summing to 17 min.", "Our DFT code, r²SCAN+U relaxation, 2 runs (20 atoms, 54 k-points, spin-polarised, 5 steps): 25 to 33 s each on 4 vCPUs.", "Our DFT code, r²SCAN+U single point with band energies (20 atoms, 200 k-points, bands at 101 k-points, spin-polarised): 4 s on one H100 GPU.", "Our DFT code, r²SCAN+U single point with band energies (20 atoms, 200 k-points, bands at 51 k-points, spin-polarised): 56 s on 4 vCPUs (AMD EPYC 9R45).", "Together these used 75 vCPU-minutes and 4 s of an H100."]}}